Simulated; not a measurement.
{"formula": "Zn2PN3", "space_group": "Cmc2_1", "property": "the gap in a hybrid made for molecules, with unscreened exchange at long range", "method": {"name": "a long-range corrected hybrid, starting from the crystal as relaxed in r²SCAN", "program": "dft", "settings": {"hybrid": "LC-wPBE"}, "run_in": "LC-ωPBE", "as_run": ["The DFT code calculated the crystal as relaxed in r²SCAN, with no atom moved, in LC-ωPBE, which has no exact exchange at short range and 100% at long range, on PBE."], "in_general": "CAM-B3LYP (Yanai et al., 2004) and LC-ωPBE (Vydrov and Scuseria, 2006) lack a crystal's screening. Spin–orbit coupling and zero-point motion are left out. Allowing for those, in our tests CAM-B3LYP's gaps were 1 to 3 eV too wide in semiconductors and main-group oxides, and LC-ωPBE's 4 to 5, reaching 5 and 7 with partly filled d shells. CAM-B3LYP was within about 1 eV in alkali halides and alkaline-earth fluorides. The DFT code gives the levels and the moments. Our own scripts find the band edges, taking levels between the k-mesh's points from a like hybrid of shorter range."}, "notes": ["The DFT code calculated the crystal as relaxed in r²SCAN, with no atom moved, in LC-ωPBE, which has no exact exchange at short range and 100% at long range, on PBE."], "values": {"band_gap_by_LC-ωPBE_in_eV": 9.7}, "structure": {"cell": {"a": 9.329, "b": 5.448, "c": 4.931}, "sites": [["Zn", "8b", 0.165, 0.1593, 0], ["P", "4a", 0, 0.3401, 0.4871], ["N", "4a", 0, 0.3811, 0.8335], ["N", "8b", 0.1445, 0.1958, 0.4043]], "relaxed_in": "r²SCAN", "starting_structure": "a calculated one from the Materials Project"}, "notes_on_the_results": {"notes": ["Band gap (LC-ωPBE): 9.70 eV, indirect, from a point near k = (0, 0.67, 0) to Γ. The least direct gap is 10.49 eV, at Γ. r²SCAN's own gap is 3.12 eV, and its least direct gap is 3.85 eV. Here k is in the reciprocal axes of the conventional cell."]}, "run_times": {"this_calculation": ["LC-ωPBE single point (12 atoms, 48 k-points): 21 s on 16 vCPUs (AMD EPYC)."]}}